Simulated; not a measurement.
{"material": "amorphous As₃₀Ge₂₄S₂₆Se₂₀", "nominal_atomic_percent": {"As": 30.0, "Ge": 24.0, "S": 26.0, "Se": 20.0}, "how_its_cells_were_made": "A learned potential (a NEP) cooled 6 melts of about 100 atoms (starting temperature 1200 K) at 0.7 K/ps, under 0.3 GPa, and another, PET-MAD, annealed them. VASP, in r²SCAN+rVV10 without spin, then relaxed each glass's atoms and volume at 0 K. The melts were cooled under a load, which was chosen to bring six trial glasses near their measured densities. So fast a quench leaves more disorder than a real glass has, and the composition may really crystallise or unmix.", "cell": "Number 3 of 6. One cell's values scatter about the glass's.", "atoms_in_the_cell": {"As": 30, "Ge": 24, "S": 26, "Se": 20}, "structure": {"method": "A learned potential's quench, last relaxed in r²SCAN+rVV10 by our DFT code.", "cubic_cell_side_angstrom": 13.949, "positions_angstrom": {"As": [[2.01, 12.18, 11.97], [0.8, 1.56, 10.31], [13.39, 11.06, 0.15], [12.01, 1.97, 0.31], [9.3, 5.46, 1.28], [1.27, 8.39, 5.72], [9.86, 10.12, 6.72], [13.94, 9.95, 7.09], [9.5, 7.54, 4.0], [13.54, 12.61, 12.12], [1.57, 10.87, 9.87], [1.09, 8.35, 2.11], [2.11, 12.89, 8.44], [13.63, 0.21, 1.04], [10.29, 5.33, 4.81], [13.08, 11.0, 10.31], [2.37, 9.64, 3.85], [7.95, 1.46, 2.52], [6.77, 1.11, 0.32], [11.05, 12.28, 7.19], [2.79, 0.13, 10.55], [3.64, 4.95, 5.89], [4.96, 8.01, 10.06], [5.79, 9.98, 8.78], [8.02, 7.5, 0.78], [12.91, 8.81, 11.56], [7.63, 6.37, 2.9], [0.01, 0.23, 8.35], [4.67, 4.01, 3.88], [7.54, 12.17, 6.33]], "Ge": [[8.34, 13.17, 0.27], [12.64, 4.35, 11.18], [13.71, 3.47, 13.23], [8.96, 5.01, 11.3], [4.6, 7.96, 1.47], [8.94, 5.08, 6.87], [3.4, 8.16, 6.97], [12.92, 3.15, 7.08], [8.94, 1.15, 11.37], [11.6, 3.17, 9.28], [11.84, 8.59, 7.03], [2.6, 3.1, 2.63], [2.97, 3.76, 11.59], [5.8, 2.75, 10.13], [13.02, 2.79, 3.68], [5.61, 10.89, 1.61], [6.63, 13.63, 3.69], [12.2, 6.48, 5.74], [2.16, 3.46, 9.18], [13.29, 11.04, 4.97], [9.22, 7.95, 9.23], [13.54, 7.53, 3.91], [5.4, 3.98, 7.37], [1.11, 6.42, 12.41]], "S": [[0.33, 5.71, 10.42], [13.58, 5.31, 7.07], [4.99, 2.89, 12.16], [12.3, 9.48, 3.69], [10.81, 6.95, 2.19], [1.81, 2.56, 13.19], [3.25, 5.88, 12.41], [7.94, 11.84, 4.12], [4.75, 6.93, 5.71], [8.37, 2.4, 13.16], [6.16, 4.82, 9.33], [7.32, 1.15, 9.8], [1.07, 8.64, 12.46], [9.22, 13.59, 6.99], [4.38, 2.15, 8.45], [4.69, 10.15, 10.73], [11.44, 3.12, 2.12], [11.05, 5.66, 12.05], [13.9, 5.55, 0.18], [9.63, 0.05, 1.93], [10.98, 1.27, 10.37], [3.01, 7.38, 8.99], [11.56, 2.57, 5.43], [12.17, 12.47, 1.44], [9.59, 4.19, 8.94], [11.86, 12.72, 5.11]], "Se": [[3.82, 1.83, 4.41], [5.93, 6.52, 0.08], [5.83, 9.12, 3.19], [7.91, 7.18, 7.35], [0.88, 1.78, 6.67], [9.39, 12.9, 12.11], [1.37, 11.78, 4.01], [11.49, 7.35, 9.04], [7.38, 3.47, 6.08], [4.77, 12.98, 2.3], [11.59, 9.69, 13.36], [7.74, 10.9, 0.55], [9.23, 10.29, 9.04], [3.86, 9.91, 0.31], [5.9, 13.92, 5.93], [0.21, 0.77, 3.28], [2.8, 6.65, 2.27], [8.21, 7.43, 11.24], [4.2, 10.36, 6.96], [0.79, 4.35, 3.95]]}}, "density": {"method": "The volume that VASP's r²SCAN+rVV10 gave after the learned potential's quench.", "known_error": "It was about 4% under the measured density in 32 chalcogenide glasses and films.", "g_per_cm3": 3.92}, "thermal_conductivity": {"method": "Calculated by the harmonic theory of Allen and Feldman, in r²SCAN+rVV10 without spin, by our plane-wave PAW DFT code. That relaxed the cell's atoms again at its volume, to 0.003 eV/Å, and found its force constants by perturbation theory, at 300 eV and Γ. They were interpolated to 4×4×4 wavevectors, with the long-ranged forces of the Born charges. A mode's diffusivity sums its couplings to the others by the heat flux, and we gave that sum's delta function a Gaussian's standard deviation of 0.52 meV, which is four spacings of the lower half of the modes. The modes have Bose–Einstein statistics, and the structure is frozen at every temperature. Anharmonicity, the long free paths of sound waves, any electrons' heat and a film's interfaces are left out.", "known_error": "It usually reads low, and it failed its check on changes. For about 35 chalcogenide glasses and films at room temperature, it gave a median of about 0.75 of the measured value, and 0.6 to 1.15 for eight in ten. Most bulk selenides read about 0.7, as did Ge₂Sb₂Te₅, the best-measured film, while one laboratory's films and two Te-rich glasses mostly read high. It followed the changes among bulk Ge–Ga–Se glasses, but among like tellurides it did worse than assuming none. Other temperatures are unchecked, and many such glasses soften or crystallise below 600 K.", "at_300_k_w_per_m_k": 0.144, "along_x_y_and_z_at_300_k_w_per_m_k": [0.161, 0.138, 0.132], "by_temperature_w_per_m_k": {"100 K": 0.124, "150 K": 0.135, "200 K": 0.14, "250 K": 0.142, "300 K": 0.144, "400 K": 0.145, "500 K": 0.146, "600 K": 0.147}}, "dielectric_response": {"method": "Perturbation theory in r²SCAN+rVV10 by our DFT code, on one shifted k-point, with the ions' part from the harmonic modes at Γ. One soft mode can dominate that part in a cell.", "known_error": "These weren't checked against measurements, and defect levels in a quenched cell's gap can inflate them. In 99 chalcogenide cells the electronic constant was a median 6% above that of a method in VASP, and the static one 9%.", "electronic_dielectric_constant": 7.62, "static_dielectric_constant": 10.5, "mean_born_charges_e": {"As": 0.48, "Ge": 2.2, "S": -1.6, "Se": -1.27}}, "run_times": ["r²SCAN+rVV10 relaxation, perturbation theory with a field and Allen–Feldman sums in our DFT code (100 atoms): 900 s on 16 vCPUs (AMD EPYC)."]}